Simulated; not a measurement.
{"formula": "Fe2RuGe", "space_group": "Pmmm", "property": "altermagnetism and spin splitting", "method": {"name": "r²SCAN", "program": "dft", "known_error": "Its classing of a given order agreed with a second analysis for all 137 antiferromagnets in our tests, so it is as sure as the calculated order and structure."}, "notes": ["The remaining notes are on the crystal's structure and ground state.", "r²SCAN puts the magnetic metals Cr, Fe and Co too low in energy beside many of their compounds, so one that has been made can seem unstable, most of all where that element is among its competing phases.", "r²SCAN can give a metal moments that are too large, or that the real one lacks, and can choose the wrong order."], "values": {"is_altermagnet": false, "largest_spin_moment_within_a_sphere_μB": 3.07}, "measured": ["Measured on Fe2RuGe (alloy, disordered inverse Heusler (XA, Hg2CuTi type), F-43m): ordered moment 2.49 μB (for Fe, 300 K, neutron powder diffraction)."], "structure": {"cell": {"a": 2.997, "b": 4.039, "c": 4.228}, "sites": [["Fe", "1a", 0, 0, 0], ["Fe", "1f", 0.5, 0.5, 0], ["Ru", "1d", 0.5, 0, 0.5], ["Ge", "1g", 0, 0.5, 0.5]], "relaxed_in": "r²SCAN", "starting_structure": "a calculated one from the Alexandria database"}, "ground_state": {"method": "r²SCAN", "program": "dft", "energy_above_hull_meV_per_atom": 98, "magnetic_order": "antiferromagnetic"}, "notes_on_the_results": {"notes": ["In the calculated order, spins are parallel out to 4.04 Å, and opposed in all of the Fe1–Fe1 pairs at 4.23 Å and in all of the Fe2–Fe2 pairs at 4.23 Å. An element's sites are numbered as they come in the structure. The real crystal's pattern can be another.", "It isn't an altermagnet, since a translation takes one spin's atoms to the other's, which makes the two spins' bands the same at every k-point. None of the orders that were searched is one."]}}